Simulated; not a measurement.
{"formula": "Ti5InBi2", "space_group": "I4/mcm", "property": "optical response and colour of a metal", "method": {"name": "r²SCAN", "program": "dft", "known_error": "In our tests on 21 metals, its reflectance near 633 nm missed the measured one by 4 percentage points in the median, but by 19 to 28 in copper, TiN and AuAl₂, and in an earlier test by 38 in VN."}, "notes": ["The spectrum is that of independent particles, without local fields or spin–orbit coupling. The free electrons' damping isn't calculated, but taken as 0.1 eV. The transitions between bands are smeared by 0.1 eV, and their lifetimes, which would smooth peaks and dips, are left out.", "A reflectance is a flat surface's at normal incidence, and the colour is that of its mirror reflection in daylight. They and ε are means over polarisations. The film is free-standing and has that mean ε, and the sunlight is AM1.5G. The sphere is far smaller than the wavelength, and a value for a range is a mean over photon energy. The dip is the lowest clear local minimum from 390 to 750 nm, and its place is only rough.", "The lowest plasmon is taken as the first energy at which ε₁ rises through zero with an ε₂ under 2, or under 5 if that zero is sharp. The strongest peak of energy loss can lie far higher. Over 8 eV ε₁ often grazes zero, so the plasmon can be many eV wide, and another zero could have counted. Its energy hasn't been tested against measurement."], "values": {"unscreened_plasma_energy_of_free_electrons_eV": 2.11, "least_unscreened_plasma_energy_over_polarisations_eV": 1.43, "polarisation_of_plasmon_and_onset": "along c", "lowest_plasmon_eV": 16.47, "interband_onset_eV": null, "reflectance_percent": {"450 nm": 44, "550 nm": 44, "633 nm": 47, "650 nm": 48}, "permittivity_at_633_nm": {"ε1": 2.1, "ε2": 15}, "dip_in_reflectance": {"wavelength_nm": 490, "reflectance_percent": 41}, "interband_ε2": {"0.5 eV": 52, "0.75 eV": 45, "1 eV": 32, "1.25 eV": 28, "1.5 eV": 22, "2 eV": 15, "3 eV": 15, "5 eV": 12}, "colour_CIELAB": {"L*": 72, "a*": 3, "b*": 0, "C*": 3}, "sunlight_absorbed_by_an_opaque_piece_percent": 48, "daylight_through_a_10_nm_film_percent": 31, "width_of_hyperbolic_range_eV": 0.0, "absorption_of_a_small_sphere_in_water_um2_per_um3": {"400 to 700 nm": 14, "700 to 1350 nm": 5.8}, "mean_interband_ε2_from_800_to_2500_nm": 35}, "structure": {"cell": {"a": 10.713, "c": 5.429}, "sites": [["Ti", "4b", 0, 0.5, 0.25], ["Ti", "16k", 0.0761, 0.2279, 0], ["In", "4a", 0, 0, 0.25], ["Bi", "8h", 0.1648, 0.6648, 0]], "relaxed_in": "r²SCAN", "starting_structure": "a guess, made by putting other elements into another crystal's structure, and relaxing or resizing it with learned potentials"}, "ground_state": {"method": "r²SCAN", "program": "dft", "energy_above_hull_meV_per_atom": 24, "magnetic_order": "none"}, "notes_on_the_results": {"notes": ["The free electrons' plasma energy is 2.11 eV (1.4 across c and 3.0 along c). The plasmon is given for light polarised along c, where the crystal conducts best. That polarisation's ε₁ first rises through zero at 1.47 eV, but with an ε₂ of 18 that is too damped to count as a plasmon. The lowest zero that is sharp, or has little loss, is the plasmon at 16.47 eV.", "Up to 8 eV, the mean ε₂ of the transitions between bands has a local peak of 14 at 5.5 eV. For light polarised along c, the ε₂ of the transitions between bands is already over 1 at 0.3 eV, the lowest energy that is looked at, so no onset is given. A clear window, in which it stays under 1 just above the plasmon, is looked for only where the plasmon lies under 5 eV.", "At 633 nm, depending on the polarisation, it reflects 46% across c and 49% along c, a contrast of 3 points.", "The absorption of a small sphere of it in water has no strong, clear peak between 0.5 and 5 eV, but rises to 36 μm² per μm³ by 5 eV. The sphere's plasmon needs ε₁ near −3.5 and a small ε₂.", "From 0.3 eV, the lowest energy that is looked at, to 1.47 eV, ε₁ is negative for one polarisation and positive for another, and that is the widest of several such stretches. But to count as hyperbolic it has to be larger in size than ε₂ in both, and no such range is 0.05 eV wide. Within that stretch it comes nearest at 0.47 eV, where ε is 24 + 58i across c and −22 + 50i along c."]}, "run_times": {"this_property": ["r²SCAN single point with independent-particle optics (16 atoms, 180 k-points, 90-point k-mesh for the optics, 244 bands, k·p interpolation between the k-points): 2.4 min on 4 vCPUs (AMD EPYC)."]}}